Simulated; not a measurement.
{"formula": "MgMnVF6", "space_group": "P4_2nm", "property": "piezoelectric response", "method": {"name": "r²SCAN+U (U = 1.7 eV on Mn and 1 eV on V), from the Berry phases and stresses of strained cells, the Born charges and the vibrations at Γ, at 0 K, with those charges from Berry phases, and with the electronic permittivity in HSE06, in its magnetic order", "program": "dft", "known_error": "In our tests of r²SCAN on three crystals like wurtzite, d₃₃ was 2 to 20% from the measured one, and a soft crystal's coefficients, or those whose electrons' and atoms' parts largely cancel, can be much further off; none of those tests was on a magnet."}, "notes": ["Perturbation theory here doesn't take r²SCAN with spin, so the electronic permittivity, on which k² and g rest in part, is HSE06's. In our tests HSE06's electronic permittivity was 5% below the measured one in MnO, and 7 to 25% below PBEsol+U's in four oxides.", "The coefficients are the independent ones of one domain, in Voigt's notation, with x along a and y in the plane of a and b. e is for a held strain, and d for a free crystal. Both change sign in the inverted crystal.", "The remaining notes are on the crystal's structure and ground state.", "In our tests on five chlorides and bromides, the gap in r²SCAN with a U was up to 1.5 eV too narrow. We have tested no fluoride, whose gap may be several eV too narrow.", "r²SCAN+U can choose the wrong magnetic order, or give one to a crystal that really has none."], "caution": "Some of these results are doubtful; see the notes after them.", "structure": {"cell": {"a": 4.783, "c": 9.566}, "sites": [["Mg", "2a", 0, 0, 0], ["Mn", "2a", 0, 0, 0.3334], ["V", "2a", 0, 0, 0.6658], ["F", "4c", 0.1897, 0.1897, 0.8395], ["F", "4c", 0.1932, 0.1932, 0.1576], ["F", "4c", 0.2057, 0.2057, 0.5018]], "relaxed_in": "r²SCAN+U (U = 1.7 eV on Mn and 1 eV on V)", "starting_structure": "a calculated one from the Alexandria database"}, "values": {"largest_longitudinal_e_C_per_m2": 0.08, "largest_longitudinal_d_pC_per_N": 0.8, "largest_shear_d_pC_per_N": 1.1, "size_of_hydrostatic_d_pC_per_N": 0.1, "largest_longitudinal_g_mV_m_per_N": 18.1, "largest_thickness_coupling_k2_percent": 0.1, "largest_shear_thickness_coupling_k2_percent": 0.1, "largest_clamped_film_e31f_C_per_m2": 0.07, "largest_harvesting_figure_GPa": 0.11, "e_C_per_m2": {"e15": 0.02, "e31": 0.04, "e33": -0.08}, "d_pC_per_N": {"d15": 0.5, "d31": 0.5, "d33": -0.8}, "elastic_constants_GPa": {"C11": 122, "C12": 97.3, "C13": 77.2, "C33": 180, "C44": 34.2, "C66": 89.1}}, "ground_state": {"method": "r²SCAN+U", "program": "dft", "energy_above_hull_meV_per_atom": 5, "magnetic_order": "ferrimagnetic"}, "notes_on_the_results": {"notes": ["The longitudinal e is largest in size along c, at −0.08 C/m². Of that, −0.04 comes from the electrons with the atoms held, and −0.04 from the atoms' shifts.", "A plate's most nearly longitudinal thickness vibration has a coupling k² of up to 0.1%, with the plate's normal along c. Along it, the static permittivity with the cell held is 5.2, and the stiffness against stretching is 180 GPa. A shear thickness vibration's k² is up to 0.1%, with the normal along (x, y, z) = (0.57, 0.00, 0.82). Its motion is along (x, y, z) = (0.88, 0.00, −0.47), with an e of 0.04 C/m² in size and a stiffness at zero field of 34.8 GPa. The static permittivity along that normal is 5.3.", "In a film that its substrate holds in the plane, the transverse coefficient e₃₁,f, which is the charge on its faces for a stretch in the plane, is up to 0.07 C/m² in size, with the film's normal along (x, y, z) = (0.18, 0.18, 0.97). With that normal, e₃₁,f is +0.07 C/m² for a stretch along (x, y, z) = (0.71, −0.71, 0.00), against +0.05 for one across that. Of the +0.07, +0.03 comes from the electrons with the atoms held, and +0.04 from the atoms' shifts. The harvesting figure e₃₁,f²/ε is up to 0.11 GPa, with the normal along (x, y, z) = (0.17, 0.17, 0.97), where the film's relative permittivity is 5.2.", "In size, the largest longitudinal d is 0.8 pC/N, along c. The largest voltage coefficient g of a plate with electrodes on its faces, which is d over the free crystal's permittivity, both along its normal, is 18.1 mV m/N, along c. The largest shear coefficient of any cut is 1.1 pC/N in size, with the field along any direction 32° from c, and the shear in a plane that contains the field. The hydrostatic coefficient, which is the polarisation that an equal pressure on all sides gives, is 0.1 pC/N in size. For a field along the polar axis, in whichever sense gives the larger result, the least of the three principal strain coefficients is −0.5 pC/N. That is no further from zero than its error of 0.8 pC/N, so its sign isn't settled.", "No total e here reaches 0.1 C/m², and two programs' values can differ by 0.02 C/m², so e and the figures that follow from it are rough.", "For comparison, the crystal was relaxed again and calculated wholly in PBEsol, with a U of 3.9 eV on Mn and 2.4 eV on V. Its volume there is 0.5% larger. Its gap on the k-mesh is then 2.00 eV. That gives a largest longitudinal e of 0.08 C/m² and d of 0.9 pC/N. That relaxation, and any run in PBEsol with phonons or Berry phases, count in this record's times, but not in its values."]}, "run_times": {"this_property": ["r²SCAN+U finite-difference Γ-point phonons with their ground state (18 atoms, 64 k-points, spin-polarised): 2.4 min on 16 vCPUs (AMD EPYC).", "r²SCAN+U single point with Berry-phase polarisation, 10 runs (18 atoms, 108 k-points, spin-polarised): 32 to 82 s each on 4 vCPUs (Intel Xeon), summing to 8.4 min.", "r²SCAN+U single point with Berry-phase polarisation, 17 runs (18 atoms, 108 k-points, spin-polarised): 10 to 78 s each on 16 vCPUs, summing to 9.0 min.", "HSE06 single point (18 atoms, 18 k-points, spin-polarised): 28 s on 16 vCPUs (Intel Xeon).", "HSE06 DFPT permittivity and Born charges with their ground state (18 atoms, 18 k-points, further k-points of its own for the field's response, spin-polarised): 9.2 min on 16 vCPUs (Intel Xeon).", "PBEsol+U single point, 2 runs (18 atoms, spin-polarised): 15 s (75 k-points) and 26 s (192 k-points) on 4 vCPUs (AMD EPYC).", "PBEsol+U relaxation (18 atoms, 75 k-points, spin-polarised, 5 steps): 12 s on 16 vCPUs (AMD EPYC).", "PBEsol+U single point with band energies (18 atoms, 192 k-points, bands at 46 k-points, spin-polarised): 18 s on 16 vCPUs (AMD EPYC).", "PBEsol+U single point with band energies (18 atoms, 192 k-points, bands at 3 k-points, spin-polarised): 25 s on 4 vCPUs (AMD EPYC).", "PBEsol+U DFPT Γ-point phonons, permittivity and Born charges with their ground state (18 atoms, 64 k-points, further k-points of its own for the field's response, spin-polarised): 1.7 min on 16 vCPUs (Intel Xeon).", "PBEsol+U single point with Berry-phase polarisation, 5 runs (18 atoms, 108 k-points, spin-polarised): 25 to 46 s each on 4 vCPUs (Intel Xeon), summing to 3.0 min.", "Together these used 7.1 vCPU-hours."]}}